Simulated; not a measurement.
{"material": "Co(0001) on Li₂CO₃(001) (zabuyelite structure)", "family": "metal films on oxides and halides", "design": {"metal": "Co(0001)", "substrate": "Li2CO3(001)"}, "interface": "Co(0001) on Li₂CO₃(001) (zabuyelite structure)", "metal_structure": "hcp", "model": "A clean film on a clean face, at 0 K. It is strained to a common cell with at least six of its atoms to a layer, and never to a smaller one or a multiple of that, even where the two lattices match, so it usually meets the face at many different sites. The work of adhesion is the work to part them, or twice the metal's surface energy if that is less. The contact angle follows from it by the Young–Dupré equation.", "method": "r²SCAN+rVV10 with PAW at 450 eV, in the DFT code. The learned potential PET-MAD searched for the face's reconstruction and the film's placing, and DFT relaxed the lowest that it found, with the ceramic's lower half held and the film's outer layers rigid. There is no dipole correction. Each material's crystal and surface energy, and an insulator's band edges, were calculated once beforehand, and aren't among this design's timed runs.", "check_against_measurements": {"summary": "The work of adhesion was compared with published wetting, mostly read at second hand (Harding 1970, Ogino 1973, Li 1992, Gladkikh 2015, and others). Nearly all is of liquid drops, whose works were divided by 0.78, the median ratio of the liquids' measured tensions to the calculated surface energies. On 46 pairs, changes were 0.73 J/m² off, against 0.84 for predicting none, but changes of substrate alone were no better than predicting none, and Fe, Co and Ni on silica came out about 1 J/m² too low. So the least change is supported only for a change of metal. A single contact angle, fitted to all pairs, does better, at 0.60. Pairs that reacted in the laboratory were left out, though some are allowed here, such as Ti on MgO. The angle was not scored, and the height and the barrier are unchecked. Three pairs that were found later, on Y₂O₃ and BaTiO₃, were missed by 0.4 to 0.6 J/m², and leave those figures nearly as they are. Only 16 of the listed crystals were compared, so the rest are unchecked, as are films of Sb, Bi and compounds.", "properties": {"work of adhesion": {"bar": "missed, with an error in a change of 0.73 J/m² where at most 0.45 was allowed, and 73% of signs right where 80% were needed", "least_change_taken_as_resolved": "0.8 J/m²"}}, "failed": {"a work of adhesion's change between two substrates": "an error in a change of 0.68 J/m², against a bar of 0.45 and 0.60 for predicting no change"}}, "known_limit": "The work to part is the strained film's, while the metal's surface energy is the unstrained one. The contact angle, the cap on the work of adhesion and any interface energy therefore mix the two, and may be biased where the strain changes the film's area by over 5%, as it does in this cell. The size of that bias wasn't calculated.", "warnings": ["The pair was screened for reactions by a potential with no spin, which can miss this metal's."], "work_of_adhesion_J_per_m2": 0.49, "work_to_part_J_per_m2": 0.49, "work_to_part_before_sides_relax_J_per_m2": 0.66, "work_to_part_by_PET_MAD_J_per_m2": 0.31, "given_back_as_sides_relax_J_per_m2": {"film": 0.1, "ceramic": 0.08}, "contact_angle_degrees": 144, "metal_surface_energy_J_per_m2": 2.55, "ceramic_surface_energy_mean_of_both_faces_J_per_m2": 0.36, "first_layer_above_highest_ceramic_atom_angstrom": 2.67, "first_layer_to_nearest_ceramic_atom": {"Co–Li": {"least_angstrom": 2.87, "mean_angstrom": 3.28, "film_atoms": 13, "film_atoms_near_the_least": 5, "near_means_within_angstrom": 0.35}, "Co–O": {"least_angstrom": 1.99, "mean_angstrom": 3.3, "film_atoms": 13, "film_atoms_near_the_least": 1, "near_means_within_angstrom": 0.35}, "Co–C": {"least_angstrom": 2.8, "mean_angstrom": 3.66, "film_atoms": 13, "film_atoms_near_the_least": 1, "near_means_within_angstrom": 0.35}}, "in_the_top_angstrom_of_a_cell_of_the_bare_face": "3 O, 2 Li and 1 C", "area_angstrom2": 61.8, "film_principal_strains": [-0.033, -0.0651], "angle_as_laid_between_film_shortest_in_plane_bond_and_face_shortest_repeat_degrees": 16.2, "k_mesh": [4, 4, 1], "electron_barrier_with_HSE06_edges_eV": 4.38, "ceramic_HSE06_gap_on_its_mesh_eV": 7.21, "barrier_range_over_the_middle_atoms_eV": 0.22, "barrier_definition": "The bulk's HSE06 conduction edge, lined up on the electrostatic potential at the slab's middle atoms, less the slab's r²SCAN+rVV10 Fermi level. The range is the span of those atoms' line-ups. That span is between single sites of a thin, relaxed slab, and isn't the mean's error. In 173 test designs the innermost atoms alone moved the mean by at most about 0.25 eV.", "bulk_HSE06_and_r2SCAN_edges_seconds_on_16_CPUs": 14, "crystals": ["Li₂CO₃ is indexed in C2/c, with a = 8.307 Å, b = 4.961 Å, c = 6.047 Å, β = 114.2°, as DFT relaxed it. It started from the Crystallography Open Database's entry 9009642, which PET-MAD relaxed first."], "structure_relaxed_by_PET_MAD": {"cell_angstrom": [[7.132, 4.259, 0.0], [-7.381, 4.259, 0.0], [0.0, 0.0, 28.593]], "elements": ["Li", "Li", "Li", "O", "O", "O", "C", "C", "C", "O", "O", "O", "O", "O", "O", "Li", "Li", "Li", "Li", "Li", "Li", "O", "O", "O", "C", "C", "C", "O", "O", "O", "O", "O", "O", "Li", "Li", "Li", "Li", "Li", "Li", "O", "O", "O", "C", "C", "C", "O", "O", "O", "O", "O", "O", "Li", "Li", "Li", "Li", "Li", "Li", "O", "O", "O", "C", "C", "C", "O", "O", "O", "O", "O", "O", "Li", "Li", "Li", "Co", "Co", "Co", "Co", "Co", "Co", "Co", "Co", "Co", "Co", "Co", "Co", "Co", "Co", "Co", "Co", "Co", "Co", "Co", "Co", "Co", "Co", "Co", "Co", "Co", "Co", "Co", "Co", "Co", "Co", "Co", "Co", "Co", "Co", "Co", "Co", "Co", "Co", "Co", "Co", "Co", "Co", "Co", "Co", "Co", "Co", "Co", "Co", "Co", "Co", "Co", "Co"], "positions_angstrom": [[0.635, 6.586, 5.521], [3.178, 2.327, 5.521], [-1.66, 2.327, 5.521], [-0.042, 8.308, 5.5], [2.502, 4.049, 5.5], [-2.336, 4.049, 5.5], [-1.753, 5.158, 5.733], [0.791, 0.899, 5.733], [3.085, 5.158, 5.733], [2.445, 6.263, 5.687], [-2.393, 6.263, 5.687], [0.15, 2.003, 5.687], [-0.486, 5.168, 6.04], [-5.324, 5.168, 6.04], [4.352, 5.168, 6.04], [-4.075, 3.711, 6.153], [5.601, 3.711, 6.153], [0.763, 3.711, 6.153], [-0.225, 5.33, 8.017], [-5.063, 5.33, 8.017], [4.613, 5.33, 8.017], [-3.791, 3.892, 8.146], [5.884, 3.892, 8.146], [1.046, 3.892, 8.146], [-0.247, 8.139, 8.468], [2.296, 3.88, 8.468], [-2.542, 3.88, 8.468], [0.411, 7.048, 8.451], [2.955, 2.788, 8.451], [-1.883, 2.788, 8.451], [-1.959, 4.982, 8.811], [0.584, 0.723, 8.811], [2.879, 4.982, 8.811], [2.212, 6.793, 8.936], [-2.626, 6.793, 8.936], [-0.082, 2.534, 8.936], [-1.587, 5.15, 10.793], [0.946, 0.907, 10.771], [3.271, 5.149, 10.751], [-4.528, 2.701, 10.907], [-2.25, 6.968, 10.92], [0.282, 2.724, 10.918], [-3.974, 3.806, 11.278], [5.722, 3.811, 11.248], [0.879, 3.824, 11.243], [0.234, 4.921, 11.234], [-4.637, 4.892, 11.258], [5.081, 4.91, 11.216], [-0.415, 8.055, 11.602], [2.129, 3.807, 11.573], [-2.744, 3.809, 11.683], [0.864, 6.621, 11.711], [3.38, 2.344, 11.72], [-1.457, 2.359, 11.75], [-0.116, 8.352, 13.574], [2.469, 4.039, 13.546], [-2.395, 4.047, 13.663], [1.226, 6.918, 13.741], [3.688, 2.53, 13.701], [-1.152, 2.586, 13.744], [2.432, 6.84, 14.155], [-2.429, 6.849, 13.99], [0.123, 2.639, 13.982], [-1.747, 5.77, 14.033], [0.8, 1.555, 13.976], [3.12, 5.794, 14.023], [-4.134, 3.663, 14.685], [5.506, 3.719, 14.198], [0.689, 3.764, 14.186], [0.041, 5.514, 14.538], [-4.832, 5.515, 14.57], [4.919, 5.469, 14.564], [-5.87, 10.525, 17.165], [-3.635, 9.864, 17.135], [-4.259, 12.155, 16.637], [-0.752, 6.906, 17.146], [-1.365, 9.207, 17.159], [-2.005, 11.506, 17.121], [4.751, 9.524, 17.118], [0.887, 8.553, 17.151], [0.246, 10.846, 17.147], [-0.362, 13.145, 17.172], [2.501, 10.19, 17.183], [-5.252, 8.214, 17.141], [-3.01, 7.581, 17.138], [-4.955, 9.55, 19.097], [-2.708, 8.898, 19.087], [-3.344, 11.202, 19.03], [-7.212, 10.206, 19.092], [-0.45, 8.23, 19.099], [-1.083, 10.529, 19.086], [-1.71, 12.821, 19.087], [1.812, 7.585, 19.078], [1.176, 9.87, 19.101], [0.552, 12.161, 19.103], [3.431, 9.194, 19.049], [2.809, 11.516, 19.093], [-2.084, 6.592, 19.089], [-5.895, 10.524, 21.089], [-3.643, 9.869, 21.089], [-4.268, 12.162, 21.089], [-0.766, 6.92, 21.089], [-1.391, 9.214, 21.089], [-2.016, 11.507, 21.089], [4.74, 9.541, 21.089], [0.861, 8.558, 21.089], [0.236, 10.852, 21.089], [-0.389, 13.145, 21.089], [2.488, 10.196, 21.089], [-5.27, 8.231, 21.089], [-3.018, 7.575, 21.089], [-4.936, 9.541, 23.092], [-2.684, 8.886, 23.092], [-3.309, 11.179, 23.092], [-7.188, 10.196, 23.092], [-0.432, 8.231, 23.092], [-1.057, 10.524, 23.092], [-1.682, 12.817, 23.092], [1.82, 7.575, 23.092], [1.195, 9.869, 23.092], [0.57, 12.162, 23.092], [3.447, 9.214, 23.092], [2.822, 11.507, 23.092], [-2.058, 6.592, 23.092]]}, "structure_relaxed_by_DFT": {"cell_angstrom": [[7.132, 4.259, 0.0], [-7.381, 4.259, 0.0], [0.0, 0.0, 28.593]], "elements": ["Li", "Li", "Li", "O", "O", "O", "C", "C", "C", "O", "O", "O", "O", "O", "O", "Li", "Li", "Li", "Li", "Li", "Li", "O", "O", "O", "C", "C", "C", "O", "O", "O", "O", "O", "O", "Li", "Li", "Li", "Li", "Li", "Li", "O", "O", "O", "C", "C", "C", "O", "O", "O", "O", "O", "O", "Li", "Li", "Li", "Li", "Li", "Li", "O", "O", "O", "C", "C", "C", "O", "O", "O", "O", "O", "O", "Li", "Li", "Li", "Co", "Co", "Co", "Co", "Co", "Co", "Co", "Co", "Co", "Co", "Co", "Co", "Co", "Co", "Co", "Co", "Co", "Co", "Co", "Co", "Co", "Co", "Co", "Co", "Co", "Co", "Co", "Co", "Co", "Co", "Co", "Co", "Co", "Co", "Co", "Co", "Co", "Co", "Co", "Co", "Co", "Co", "Co", "Co", "Co", "Co", "Co", "Co", "Co", "Co", "Co", "Co"], "positions_angstrom": [[0.635, 6.586, 5.521], [3.178, 2.327, 5.521], [-1.66, 2.327, 5.521], [-0.042, 8.308, 5.5], [2.502, 4.049, 5.5], [-2.336, 4.049, 5.5], [-1.753, 5.158, 5.733], [0.791, 0.899, 5.733], [3.085, 5.158, 5.733], [2.445, 6.263, 5.687], [-2.393, 6.263, 5.687], [0.15, 2.003, 5.687], [-0.486, 5.168, 6.04], [-5.324, 5.168, 6.04], [4.352, 5.168, 6.04], [-4.075, 3.711, 6.153], [5.601, 3.711, 6.153], [0.763, 3.711, 6.153], [-0.225, 5.33, 8.017], [-5.063, 5.33, 8.017], [4.613, 5.33, 8.017], [-3.791, 3.892, 8.146], [5.884, 3.892, 8.146], [1.046, 3.892, 8.146], [-0.247, 8.139, 8.468], [2.296, 3.88, 8.468], [-2.542, 3.88, 8.468], [0.411, 7.048, 8.451], [2.955, 2.788, 8.451], [-1.883, 2.788, 8.451], [-1.959, 4.982, 8.811], [0.584, 0.723, 8.811], [2.879, 4.982, 8.811], [2.212, 6.793, 8.936], [-2.626, 6.793, 8.936], [-0.082, 2.534, 8.936], [-1.596, 5.152, 10.764], [0.939, 0.907, 10.752], [3.256, 5.154, 10.738], [-4.55, 2.7, 10.864], [-2.265, 6.96, 10.877], [0.266, 2.708, 10.881], [-3.983, 3.804, 11.223], [5.707, 3.807, 11.194], [0.865, 3.812, 11.191], [0.22, 4.909, 11.188], [-4.647, 4.89, 11.235], [5.062, 4.904, 11.182], [-0.424, 8.05, 11.52], [2.119, 3.792, 11.499], [-2.741, 3.798, 11.584], [0.837, 6.614, 11.622], [3.374, 2.346, 11.65], [-1.469, 2.351, 11.678], [-0.129, 8.32, 13.479], [2.443, 4.017, 13.454], [-2.4, 4.039, 13.536], [1.174, 6.875, 13.6], [3.672, 2.546, 13.608], [-1.173, 2.58, 13.645], [2.406, 6.817, 13.94], [-2.439, 6.844, 13.88], [0.104, 2.612, 13.88], [-1.769, 5.756, 13.902], [0.766, 1.518, 13.876], [3.095, 5.771, 13.818], [-4.153, 3.654, 14.426], [5.508, 3.705, 14.113], [0.683, 3.73, 14.1], [0.019, 5.469, 14.32], [-4.849, 5.497, 14.348], [4.88, 5.444, 14.36], [-5.841, 10.555, 17.182], [-3.624, 9.883, 17.131], [-4.249, 12.175, 16.409], [-0.735, 6.916, 17.146], [-1.372, 9.217, 17.152], [-2.022, 11.511, 17.121], [4.733, 9.512, 17.139], [0.916, 8.552, 17.162], [0.263, 10.846, 17.157], [-0.373, 13.152, 17.172], [2.517, 10.185, 17.172], [-5.25, 8.244, 17.146], [-3.001, 7.569, 17.138], [-4.95, 9.552, 19.179], [-2.703, 8.905, 19.145], [-3.348, 11.219, 19.075], [-7.202, 10.217, 19.162], [-0.447, 8.244, 19.151], [-1.085, 10.544, 19.145], [-1.697, 12.835, 19.171], [1.82, 7.603, 19.136], [1.17, 9.893, 19.18], [0.555, 12.178, 19.14], [3.426, 9.209, 19.114], [2.806, 11.524, 19.153], [-2.08, 6.605, 19.146], [-5.87, 10.53, 21.252], [-3.618, 9.875, 21.252], [-4.244, 12.168, 21.252], [-0.741, 6.926, 21.252], [-1.366, 9.22, 21.252], [-1.992, 11.513, 21.252], [4.764, 9.547, 21.252], [0.886, 8.564, 21.252], [0.26, 10.858, 21.252], [-0.365, 13.151, 21.252], [2.512, 10.202, 21.252], [-5.245, 8.237, 21.252], [-2.993, 7.581, 21.252], [-4.911, 9.547, 23.256], [-2.659, 8.892, 23.256], [-3.285, 11.185, 23.256], [-7.163, 10.202, 23.256], [-0.407, 8.237, 23.256], [-1.032, 10.53, 23.256], [-1.658, 12.823, 23.256], [1.845, 7.581, 23.256], [1.22, 9.875, 23.256], [0.594, 12.168, 23.256], [3.472, 9.22, 23.256], [2.846, 11.513, 23.256], [-2.034, 6.598, 23.256]]}, "notes_on_the_results": {"warnings": ["The ceramic's top, from which the height is taken, is at its highest O, and 0.22 Å above the bare face's. Of the atoms in its outer 1 Å, 1 of 9 O has risen by 0.22 Å, 3 of 6 Li have risen by 0.17 to 0.20 Å and 2 of 9 O have sunk by 0.13 to 0.16 Å. The rest have kept their heights within 0.1 Å."]}, "run_times": ["search of a film's placings with PET-MAD (124 atoms): 132 s on 16 vCPUs (AMD EPYC).", "r²SCAN+rVV10 relaxation of a slab (124 atoms): 355 s on 60 vCPUs (Intel Xeon).", "r²SCAN+rVV10 relaxation of a slab, 4 runs (52 to 72 atoms): 38 to 1,525 s each on 16 vCPUs (AMD EPYC, Intel Xeon).", "r²SCAN+rVV10 levels of a slab (124 atoms): 130 s on 60 vCPUs (Intel Xeon)."]}